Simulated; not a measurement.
{"formula": "CaNiMoO(PO4)2", "space_group": "Pnma", "property": "relaxed structure and formation energy", "method": {"name": "r²SCAN+U (U = 2.4 eV on Ni and 2.7 eV on Mo)", "program": "dft", "known_error": "On oxides and halides with a U in our tests, it missed measured formation enthalpies by 0.03 eV per atom and volumes by 1% on average. Its competing phases and elements may have used any of our builds. Put on one zero, their energies agreed within 0.13 meV per atom in nine of ten, but about one magnetic run in fifty ended in another state."}, "notes": ["The hull is built from a list of measured and predicted phases of these elements, in the same method. Most of those were relaxed by a learned potential and then loosely by DFT, which in a few left the potential's cell as it was.", "The energies of the metals with a U, and of O₂, F₂ and Cl₂, each have a shift that is fitted to measured formation enthalpies.", "A label such as P1 counts that element's sites, in the structure's order.", "The formation energy is relative to fcc Ca, Ni's fitted energy, Mo's fitted energy, black P (measured enthalpies usually start from red P or else from white P, which lies higher) and O₂'s fitted energy.", "Our list of phases has no other structure of this formula, so none was compared.", "The relaxed crystal is itself among the listed phases, one from the Materials Project.", "The gap in r²SCAN+U may be too narrow, but a U on Mo or W can also open a gap in a crystal that is really a metal.", "r²SCAN+U can choose the wrong magnetic order, or give one to a crystal that really has none."], "caution": "Some of these results are doubtful; see the notes after them.", "structure": {"cell": {"a": 14.204, "b": 6.56, "c": 7.449}, "sites": [["Ca", "4c", 0.2129, 0.25, 0.1027], ["Ni", "4a", 0, 0, 0], ["Mo", "4c", 0.1187, 0.25, 0.6479], ["P", "4c", 0.3143, 0.25, 0.6222], ["P", "4c", 0.4314, 0.25, 0.1529], ["O", "4c", 0.0087, 0.25, 0.4894], ["O", "4c", 0.0636, 0.25, 0.8713], ["O", "4c", 0.2388, 0.25, 0.469], ["O", "4c", 0.2485, 0.25, 0.7906], ["O", "4c", 0.4782, 0.25, 0.3365], ["O", "8d", 0.1277, 0.5545, 0.1205], ["O", "8d", 0.1351, 0.5672, 0.6305]], "relaxed_in": "r²SCAN+U (U = 2.4 eV on Ni and 2.7 eV on Mo)", "before_relaxation": {"source": "a calculated one from the Materials Project", "space_group": "Pnma", "cell": {"a": 14.46, "b": 6.613, "c": 7.637}, "sites": [["Ca", "4c", 0.2186, 0.25, 0.1123], ["Ni", "4a", 0, 0, 0], ["Mo", "4c", 0.1171, 0.25, 0.6505], ["P", "4c", 0.3104, 0.25, 0.6128], ["P", "4c", 0.4353, 0.25, 0.1549], ["O", "4c", 0.0105, 0.25, 0.4864], ["O", "4c", 0.0571, 0.25, 0.8698], ["O", "4c", 0.2335, 0.25, 0.4655], ["O", "4c", 0.2475, 0.25, 0.783], ["O", "4c", 0.4832, 0.25, 0.334], ["O", "8d", 0.1323, 0.554, 0.1071], ["O", "8d", 0.1316, 0.5682, 0.6337]]}}, "values": {"formation_energy_eV_per_atom": -2.479, "energy_above_hull_meV_per_atom": 9, "band_gap_eV": 1.78, "gap_is_direct": true, "least_direct_gap_eV": 1.78, "density_g_per_cm3": 3.83, "volume_Å3_per_atom": 12.39, "magnetic_order": "ferrimagnetic", "kind_of_order_is_decided_in_this_method": true, "net_moment_μB_per_formula_unit": 0.0, "dimensions_of_bonding": 3, "is_polar": false, "nearest_neighbours_Å": {"P–O": 1.52, "Mo–O": 1.84, "Ni–O": 2.05, "Ca–O": 2.34}, "neighbours": {"Ca": "7 O at 2.34 to 2.75 Å", "Ni": "6 O (2 at 2.05, 2 at 2.07 and 2 at 2.10 Å) [NiO₆ octahedron, angles 73 to 107°]", "Mo": "6 O at 1.84 to 2.16 Å [MoO₆ octahedron, uneven bonds, angles 68 to 105°]", "P1 and P2": "4 O at 1.52 to 1.57 Å", "O1": "1 P at 1.53 Å and 1 Mo at 1.96 Å (P–O–Mo 173°)", "O2": "1 Mo at 1.84 Å, 2 Ni at 2.10 Å and 1 Ca at 2.73 Å", "O3 and O7": "1 P at 1.54 to 1.57 Å, 1 Mo at 2.10 to 2.16 Å (P–O–Mo 95 to 134°) and 1 Ca at 2.48 to 2.75 Å", "O4": "1 P at 1.56 Å, 1 Mo at 2.13 Å and 1 Ca at 2.38 Å", "O5": "1 P at 1.52 Å and 2 Ni at 2.07 Å", "O6": "1 P at 1.52 Å, 1 Ni at 2.05 Å (P–O–Ni 129°) and 1 Ca at 2.34 Å"}, "shortest_distances_of_other_pairs_Å": {"Ni–Ni": 3.28, "Ni–Mo": 3.52, "Ca–Ni": 3.52, "Ca–Mo": 3.64}, "lowest_mixture_of_other_formulas": [{"formula": "CaNi3(P2O7)2", "space_group": "P2_1/c", "share_of_atoms": 0.524, "formation_energy_eV_per_atom": -2.362, "structure_is_from": "the Materials Project"}, {"formula": "Ca2P2O7", "space_group": "P4_1", "share_of_atoms": 0.262, "formation_energy_eV_per_atom": -3.098}, {"formula": "MoO2", "space_group": "P4_2/mnm", "share_of_atoms": 0.214, "formation_energy_eV_per_atom": -2.052, "structure_is_from": "the Materials Project"}], "energy_above_that_mixture_meV_per_atom": 9}, "notes_on_the_results": {"notes": ["DFT reaches this structure both by itself and after a learned potential has taken the relaxation's first steps. No distortion of lower symmetry was looked for, except any that an order of spins or orbitals brings, so the crystal may be unstable against one.", "Through its 7 O, Ca shares edges with 2 Ni, 1 Mo and 1 P, and corners with 3 Mo and 4 P. Through its 6 O, Ni shares edges with 2 Ca and 2 Ni, and corners with 2 Mo and 4 P. Through its 6 O, Mo shares edges with 1 Ca and 1 P, and corners with 3 Ca, 2 Ni and 3 P. Through its 4 O, P1 shares an edge with 1 Mo, and corners with 4 Ca and 2 Ni. Through its 4 O, P2 shares an edge with 1 Ca, and corners with 2 Ni and 3 Mo.", "Occupations of the d shells' natural orbitals, out of 1 for each spin, with U = 2.7 eV on Mo and 2.4 eV on Ni: Ni, majority 1.00 × 3, 0.99 × 2 and minority 1.00, 0.99 × 2, 0.16, 0.12; Mo, majority 0.98, 0.97, 0.37, 0.31, 0.29 and minority 0.33, 0.27, 0.23, 0.17, 0.12.", "The electrons with a U may settle in several states, and this is the lowest that a search found in this cell.", "The band gap is direct, at Γ. Both edges of the gap belong to the spin of the negative moments."]}, "run_times": {"relaxation_and_ground_state": ["The learned potential PET-OMat, first guess at the structure, which DFT may not use (56 atoms): 18 s on 4 vCPUs (AMD EPYC).", "r²SCAN+U single point, 27 runs: from 18 s (56 atoms, 8 k-points, light settings) to 1.8 min (56 atoms, 8 k-points, spin-polarised, light settings) on 4 vCPUs, summing to 25 min.", "r²SCAN+U single point, 11 runs (spin-polarised): from 13 s (56 atoms, 8 k-points, light settings) to 52 s (112 atoms, 9 k-points, light settings) on 16 vCPUs, summing to 4.6 min.", "r²SCAN+U single point, 4 runs (spin-polarised): from 4 s (56 atoms, 8 k-points, light settings) to 9 s (112 atoms, 32 k-points) on one H100 GPU, summing to 23 s.", "r²SCAN+U search for the lowest filling of the orbitals (56 atoms, 4 k-points, spin-polarised, light settings): 19 s on one H100 GPU.", "r²SCAN+U search for the lowest filling of the orbitals (56 atoms, 4 k-points, spin-polarised, light settings): 2.2 min on 16 vCPUs (AMD EPYC).", "r²SCAN+U search for the lowest filling of the orbitals (56 atoms, 4 k-points, spin-polarised, light settings): 35 s on 4 vCPUs (AMD EPYC 9R45).", "r²SCAN+U relaxation, 3 runs (spin-polarised): from 33 s (56 atoms, 8 k-points, 7 steps) to 11 min (112 atoms, 8 k-points, 8 steps) on 16 vCPUs, summing to 12 min.", "r²SCAN+U relaxation, 2 runs (56 atoms, 18 k-points): 83 s (10 steps) and 2.1 min (spin-polarised, 6 steps) on 4 vCPUs (AMD EPYC).", "r²SCAN+U relaxation (56 atoms, 36 k-points, 2 steps): 4 s on one H100 GPU.", "r²SCAN+U single point with band energies (56 atoms, 64 k-points, bands at 36 k-points, spin-polarised): 6 s on one H100 GPU.", "r²SCAN+U single point with band energies (56 atoms, 64 k-points, bands at 4 k-points, spin-polarised): 2.8 min on 4 vCPUs (Intel Xeon 6975P-C).", "Together these used 7.1 vCPU-hours and 52 s of an H100."]}}